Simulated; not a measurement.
{"formula": "La2S3", "space_group": "Pnma", "property": "relaxed structure and ground state", "method": {"name": "AM05", "program": "VASP 6.6.1", "in_general": "The crystal is relaxed with density functional theory in VASP, a plane-wave PAW code, using AM05, a GGA functional, with spin. DFT starts from a learned potential's guess (PET-MAD or PET-OMat) where that lies near the starting structure, and from the starting structure too where the guess goes far. A few collinear magnetic orders are tried wherever a moment survives, and the relaxation keeps the starting symmetry unless such an order lowers it. All this is at 0 K, for perfectly ordered crystals, without zero-point energy, spin–orbit coupling, a Hubbard U or long-range dispersion forces. VASP gives the energies, forces and stresses, and our own optimiser moves the atoms and the cell, with the stress corrected for the finite cutoff."}, "values": {"volume_Å3_per_atom": 24.25, "density_g_per_cm3": 5.12, "band_gap_eV": 0.88, "least_direct_gap_eV": 0.88, "magnetic_order": "none"}, "structure": {"cell": {"a": 7.507, "b": 4.122, "c": 15.673}, "sites": [["La", "4c", 0.1452, 0.25, 0.205], ["La", "4c", 0.2637, 0.25, 0.9561], ["S", "4c", 0.0099, 0.25, 0.39], ["S", "4c", 0.1449, 0.25, 0.7801], ["S", "4c", 0.371, 0.25, 0.5674]], "relaxed_in": "AM05", "starting_structure": "a measured one from the Crystallography Open Database", "before_relaxation": {"space_group": "Pnma", "cell": {"a": 7.66, "b": 4.22, "c": 15.95}, "sites": [["La", "4c", 0.146, 0.25, 0.204], ["La", "4c", 0.265, 0.25, 0.955], ["S", "4c", 0.009, 0.25, 0.391], ["S", "4c", 0.144, 0.25, 0.779], ["S", "4c", 0.371, 0.25, 0.566]]}}, "measured": ["Measured at an unlisted temperature: a = 7.660 Å, b = 4.220 Å and c = 15.950 Å (Materials Research Bulletin 4, 227, 1969; COD 1527122). The relaxed volume is 5.9% smaller. In the measured cell, the relaxed fractional coordinates put every atom within 0.03 Å of its measured place."], "notes_on_the_results": {"notes": ["Relaxed La₂S₃: space group Pnma, 20 atoms in the primitive cell, 24.25 Å³ per atom, 5.12 g/cm³", "Neighbours: La1 has 8 S at 2.85 to 3.12 Å. La2 has 7 S at 2.86 to 3.04 Å. S1 has 5 La at 2.86 to 3.12 Å. S2 has 5 La (2 at 2.85, 1 at 2.90 and 2 at 3.01 Å). S3 has 5 La (2 at 2.88, 1 at 2.97 and 2 at 2.99 Å).", "Elemental S couldn't be calculated in AM05, so there is no formation energy.", "Magnetism: no moments survive from a start with parallel spins.", "Band gap (AM05): 0.88 eV, direct, at Γ."]}, "run_times": {"this_calculation": ["VASP, AM05 single point, 3 runs (20 atoms): from 92 s (12 k-points, spin-polarised, light settings) to 2.9 min (48 k-points) on 32 vCPUs (AMD EPYC), summing to 7.0 min.", "The learned potential PET-OMat, finite-difference Hessian to precondition DFT's relaxation, 2 runs (20 atoms): 9 s each on 4 vCPUs (AMD EPYC).", "VASP, AM05 relaxation, 2 runs (20 atoms): 3.8 min (24 k-points, 3 steps) and 3.9 min (12 k-points, 4 steps) on 32 vCPUs (AMD EPYC).", "VASP, AM05 single point with band energies (20 atoms, 40 k-points, bands at 90 k-points): 8.9 min on 32 vCPUs (AMD EPYC).", "Together these used 13 vCPU-hours."]}}